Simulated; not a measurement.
{"material": "amorphous C₄₈H₂₇B₂₅ at 2.007 g/cm³", "nominal_atomic_percent": {"B": 25.0, "C": 48.0, "H": 27.0}, "how_its_cells_were_made": "Learned potentials (NEPs) cooled 6 melts of about 123 atoms (starting temperature 3500 to 4000 K) at 7.7 to 540 K/ps, at the stated density. Of several coolings of each, the amorphous one of lowest energy was annealed by the learned potential PET-MAD. The amorphous ones were 6 from NEP89. VASP, in r²SCAN+rVV10 without spin, then relaxed each glass's atoms at 0 K. Springs hindered gas molecules from forming while it was hot. The density is an input. So fast a quench leaves far more dangling bonds than a real film has, and the composition may really crystallise or unmix.", "cell": "Number 4 of 6. One cell's values scatter about the glass's.", "atoms_in_the_cell": {"B": 31, "C": 59, "H": 33}, "structure": {"method": "A learned potential's quench, last relaxed in r²SCAN+rVV10 by our DFT code.", "cubic_cell_side_angstrom": 9.623, "positions_angstrom": {"B": [[1.04, 7.83, 0.62], [0.63, 4.18, 7.9], [7.15, 7.16, 5.69], [5.44, 8.27, 3.46], [8.5, 6.11, 8.67], [0.26, 6.24, 0.09], [5.71, 1.92, 6.02], [1.2, 1.87, 8.78], [0.52, 5.26, 5.25], [8.61, 8.9, 7.51], [5.85, 4.54, 5.26], [0.83, 4.65, 0.97], [8.75, 6.84, 7.19], [8.21, 2.87, 7.37], [2.44, 4.14, 0.19], [2.95, 0.59, 9.21], [2.78, 2.62, 7.71], [7.38, 9.05, 0.43], [9.62, 3.81, 5.31], [3.36, 6.28, 4.15], [9.07, 0.9, 0.41], [5.49, 0.18, 8.28], [7.7, 7.78, 4.24], [3.71, 0.75, 6.61], [0.64, 6.06, 1.95], [6.78, 4.17, 0.09], [5.08, 6.96, 5.42], [5.51, 5.89, 9.11], [4.08, 8.33, 7.69], [6.15, 5.36, 7.45], [2.33, 5.17, 2.02]], "C": [[8.13, 1.29, 4.97], [1.78, 6.29, 8.65], [0.86, 2.42, 2.21], [7.56, 7.89, 7.02], [1.94, 6.75, 2.6], [0.61, 6.75, 4.87], [9.49, 2.85, 8.22], [7.08, 3.57, 5.06], [7.07, 5.41, 8.75], [9.16, 7.28, 3.87], [1.49, 3.16, 3.37], [5.18, 7.77, 0.16], [3.21, 4.71, 4.47], [4.81, 5.2, 0.65], [8.22, 3.74, 6.06], [1.46, 0.26, 8.64], [0.07, 3.27, 1.18], [4.82, 6.86, 3.83], [5.32, 2.96, 1.67], [9.18, 1.92, 4.08], [1.04, 5.0, 6.71], [7.67, 9.22, 1.99], [6.03, 8.81, 9.36], [2.42, 4.14, 3.26], [6.29, 1.15, 7.36], [0.34, 8.73, 6.67], [1.59, 9.17, 7.34], [5.73, 2.1, 0.72], [9.5, 1.39, 2.77], [0.45, 7.2, 6.38], [6.63, 2.69, 9.34], [6.98, 2.24, 8.08], [4.47, 8.15, 6.18], [2.58, 2.72, 9.13], [3.39, 5.36, 0.67], [0.42, 9.1, 9.47], [1.57, 6.36, 7.12], [1.97, 7.08, 4.12], [6.8, 2.07, 4.88], [6.97, 8.55, 3.03], [3.97, 0.24, 8.06], [4.84, 4.78, 7.95], [8.62, 9.29, 9.04], [8.84, 0.53, 1.93], [1.73, 1.78, 5.47], [4.07, 7.37, 8.92], [6.13, 5.94, 5.98], [2.18, 7.97, 1.72], [4.35, 2.76, 5.69], [3.03, 2.17, 6.27], [8.93, 6.18, 2.81], [4.28, 9.35, 5.52], [3.07, 6.47, 9.31], [4.43, 3.93, 4.96], [0.84, 2.66, 4.64], [1.18, 4.98, 9.08], [5.77, 4.34, 1.35], [4.53, 9.49, 4.03], [9.5, 2.35, 9.62]], "H": [[2.54, 6.59, 6.65], [5.43, 1.07, 0.74], [7.07, 0.52, 6.89], [4.65, 2.71, 2.5], [7.39, 4.0, 4.08], [0.22, 9.21, 5.69], [3.9, 5.03, 7.46], [8.51, 1.27, 5.99], [8.64, 2.81, 3.68], [6.38, 1.91, 3.89], [2.12, 8.16, 4.21], [8.63, 5.25, 3.3], [3.56, 9.38, 3.52], [4.81, 3.8, 8.4], [2.52, 4.61, 5.35], [1.86, 8.86, 2.29], [5.44, 6.02, 3.48], [3.22, 0.55, 0.75], [3.21, 8.18, 1.44], [2.01, 0.93, 4.82], [6.21, 4.95, 2.15], [6.77, 7.73, 7.74], [8.12, 4.74, 6.48], [1.66, 1.93, 1.64], [7.95, 0.25, 4.69], [2.19, 0.05, 6.58], [2.24, 8.3, 7.52], [4.87, 0.86, 3.77], [1.07, 1.39, 6.23], [5.27, 7.41, 1.18], [8.69, 3.48, 1.6], [8.13, 6.45, 2.1], [9.6, 8.14, 3.34]]}}, "density": {"method": "It's an input.", "g_per_cm3": 2.01}, "pressure": {"method": "The static pressure at that density, in r²SCAN+rVV10 by our DFT code.", "known_error": "It was within 1.5 GPa of VASP's in 19 films. It depends on the quench, and isn't a prediction of a deposited film's stress.", "gpa": 1.2}, "thermal_conductivity": {"method": "Calculated by the harmonic theory of Allen and Feldman, in r²SCAN+rVV10 without spin, by our plane-wave PAW DFT code. That relaxed the cell's atoms again at its volume, to 0.003 eV/Å, and found its force constants by perturbation theory, at 500 eV and the k-point (¼, ¼, ¼). They were interpolated to 4×4×4 wavevectors. The long-ranged forces of the Born charges are left out in this cell, where the filled and empty levels at that k-point, which may be a defect's, lie within 0.5 eV, and the levels there are smeared by 0.05 eV. A mode's diffusivity sums its couplings to the others by the heat flux, and we gave that sum's delta function a Gaussian's standard deviation of 2.4 meV, which is four spacings of the lower half of the modes. The modes have Bose–Einstein statistics, and the structure is frozen at every temperature. Anharmonicity, the long free paths of sound waves, any electrons' heat and a film's interfaces are left out.", "known_error": "It failed its check, and can read far too low. For 17 films of silicon nitride, silicon and carbon at room temperature, it gave a median 0.7 of the measured value, and 0.4 to 1.0 for eight in ten. It told them apart no better than one constant does. Hydrogenated silicon came out at a third of the measured value, and a bulk diamond-like carbon at under a tenth. Three carbon films read 0.8 to 1.5 at room temperature, and 0.4 to 0.9 at 100 K.", "cautions": ["Some of these results are doubtful; see the notes after them."], "at_300_k_w_per_m_k": 1.2, "along_x_y_and_z_at_300_k_w_per_m_k": [1.35, 1.14, 1.11], "by_temperature_w_per_m_k": {"100 K": 0.373, "150 K": 0.626, "200 K": 0.854, "250 K": 1.04, "300 K": 1.2, "400 K": 1.42, "500 K": 1.56, "600 K": 1.66}, "notes_on_the_results": {"cautions": ["In this cell, halving or doubling the Gaussian changes the value at 100 K by 13%."]}}, "run_times": ["r²SCAN+rVV10 relaxation, perturbation theory and Allen–Feldman sums in our DFT code (123 atoms): 406 s on 16 vCPUs (AMD EPYC)."]}